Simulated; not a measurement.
{"formula": "PdPtCu2", "space_group": "Cmmm", "property": "orbital make-up of the electronic states", "method": {"name": "r²SCAN, with Löwdin's projections of the states", "program": "our DFT code", "known_error": "In our tests on 61 crystals, our DFT code and VASP agreed within 0.05 eV on a centre and 1 point on a share nine times in ten, but another choice of orbitals often changes a share by 10 to 60% of itself, and typically moves a centre by 0.1 eV, or by 0.3 for an early metal's d and 0.7 for a metal's p."}, "notes": ["Our DFT code projects the states on free atoms' orbitals, made orthogonal by Löwdin's method, and our own script averages over energy, so counts and shares are approximate.", "A shell's centre is the mean energy of the middle 80% of its filled states, over all its element's atoms, and its marks are the means around their 10% and 90% points. Its count includes its share of the bonds, so a formally empty shell has one too.", "Energies are from the Fermi level, and states are counted down to −12 eV. A shell may have gaps between its marks, so its centre is a mean and needn't be a level. Weight in a distant band can pull a mark far out, and the centre too.", "Densities of states are of both spins, and are converged to about 5%, except beside narrow peaks and in dips. Those at the Fermi level are averaged over about 0.1 eV, so beside a steep edge they take in its tail.", "The rest of the states lies in shells that aren't named, such as most elements' outer s, or in no orbital, as between the atoms. Most metals' empty p shells aren't projected on, so their neighbours' counts and shares take in part of that weight.", "These states are calculated without spin–orbit coupling, which would split Pt 5d."], "structure": {"cell": {"a": 5.541, "b": 7.003, "c": 2.753}, "sites": [["Pd", "2a", 0, 0, 0], ["Pt", "2b", 0.5, 0, 0], ["Cu", "4f", 0.25, 0.25, 0.5]], "relaxed_in": "r²SCAN", "starting_structure": "a calculated one from the Alexandria database"}, "values": {"filled_shells": {"Pd 4d": {"electrons_per_atom": 9.5, "centre_eV": -2.53, "lower_mark_eV": -4.7, "upper_mark_eV": -0.5}, "Pt 5d": {"electrons_per_atom": 9.2, "centre_eV": -3.01, "lower_mark_eV": -5.2, "upper_mark_eV": -0.5}, "Cu 3d": {"electrons_per_atom": 9.7, "centre_eV": -2.23, "lower_mark_eV": -4.0, "upper_mark_eV": -0.8}}, "states_at_the_fermi_level_per_eV_per_atom": 0.6, "mean_states_per_eV_per_atom_in_ranges_from_the_fermi_level": {"−1.5 to 0 eV": 1.91, "−0.3 to 0 eV": 1.19, "0 to 0.3 eV": 0.43, "0 to 1.5 eV": 0.28}, "shares_at_the_fermi_level_percent": {"Pt 5d": 32, "Cu 3d": 27, "Pd 4d": 20, "the rest": 21}, "states_at_the_fermi_level_per_eV_per_atom_of_its_element": {"Pd 4d": 0.48, "Pt 5d": 0.78, "Cu 3d": 0.32}}, "ground_state": {"method": "r²SCAN", "program": "our DFT code", "energy_above_hull_meV_per_atom": 10, "magnetic_order": "none"}, "notes_on_the_results": {"notes": ["Within 1.5 eV of the Fermi level the density of states, per eV and atom and averaged over about 0.1 eV, is highest (2.96) at −1.30 eV. Within 1.5 eV of the Fermi level it is lowest (0.20) at the upper end of that range."]}, "run_times": {"this_property": ["Our DFT code, r²SCAN single point with density of states (4 atoms, 832 k-points, 5,400-point k-mesh for the density of states): 39 s on 4 vCPUs (AMD EPYC)."]}}